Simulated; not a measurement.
{"formula": "Ni5AuAl4", "space_group": "P4/mmm", "property": "Mössbauer parameters", "of": {"nucleus": "197Au"}, "method": {"name": "r²SCAN", "program": "dft", "known_error": "Those of linear gold(I) were 11 to 38% too small, and those of square-planar gold(III) up to 1.9 mm/s off, most of all where the measured one is near zero."}, "notes": ["Spin–orbit coupling is left out, which can move the gradients at and beside Au. In our tests it moved some heavy elements' by next to nothing, and Bi's in Bi₂Se₃ by over half."], "caution": "Some of these results are doubtful; see the notes after them.", "values": {"sites": {"Au": {"isomer_shift_mm_per_s": null, "quadrupole_splitting_mm_per_s": 0.07}}}, "structure": {"cell": {"a": 2.871, "c": 14.753}, "sites": [["Ni", "1a", 0, 0, 0], ["Ni", "2g", 0, 0, 0.1928], ["Ni", "2g", 0, 0, 0.3811], ["Au", "1d", 0.5, 0.5, 0.5], ["Al", "2h", 0.5, 0.5, 0.0967], ["Al", "2h", 0.5, 0.5, 0.2911]], "relaxed_in": "r²SCAN", "starting_structure": "a calculated one from the Alexandria database"}, "ground_state": {"method": "r²SCAN", "program": "dft", "energy_above_hull_meV_per_atom": 27, "magnetic_order": "none"}, "notes_on_the_results": {"notes": ["The parameters are for atoms at rest. Velocities are for the γ ray of 77.3 keV. The splitting has the sign of eQVzz, for the ground level's tabulated quadrupole moment Q of +547 mb (Stone, IAEA, INDC(NDS)-0833, 2021).", "At Au the isomer shift comes out as +1.48 mm/s.", "At Au, a coarser mesh of k-points changes the quadrupole splitting by 0.02 mm/s.", "So its gradient, in 10²¹ V/m², isn't given as a value: Vzz = +0.62 along c and η = 0.", "By Löwdin's projections in the DFT code, Au's d orbitals hold 9.70 electrons, and dxy + dx²−y² − (dxz + dyz)/2 − dz² is +0.04, with z along the axis of Vzz. These counts move charge from anions to cations, so they compare only between sites with like neighbours, and to about 0.03 electron. A positive imbalance makes Vzz more positive, but uneven p orbitals, which aren't counted, often outweigh it.", "The isomer shift is against a source in Pt, from the density at the nucleus by a straight line that is fitted to the measured shifts of 12 sites. It misses those by nearly a fifth of their range, so the shift isn't given as a value."]}, "run_times": {"this_property": ["r²SCAN single point with electric field gradients (10 atoms, 3,136 k-points): 72 s on 4 vCPUs (Intel Xeon).", "r²SCAN single point with electric field gradients on a coarser k-mesh as a check (10 atoms, 1,452 k-points): 40 s on 4 vCPUs (Intel Xeon).", "r²SCAN single point (10 atoms, 864 k-points): 36 s on 4 vCPUs (AMD EPYC).", "Together these used 9.9 vCPU-minutes."]}}